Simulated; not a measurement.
{"formula": "SrNiC2", "space_group": "Amm2", "property": "surface energy and band edges", "of": {"face": "(1 1 1)", "terminations": ["C, with C at 0.78 Å and Sr at 0.90 Å beneath it as cut", "Ni, with Sr at 0.32 Å beneath it as cut"]}, "method": {"name": "r²SCAN on a slab", "program": "dft"}, "notes": ["The cut breaks 19.3 Sr–C (2.82 to 2.85 Å) and 4.8 Ni–C (2.01 Å) bonds per nm², for the two new faces together.", "The slab's two sides differ, so its energy and stress are their means, and any pair of numbers is in the order of the terminations.", "The slab is bare and stoichiometric. A learned potential (PET-OMat) chose its cut.", "The remaining notes are on the crystal's structure and ground state.", "In an intermetallic compound, boride, carbide or silicide of a transition metal, the gap in r²SCAN can be too wide as well as too narrow."], "caution": "Some of these results are doubtful; see the notes after them.", "values": {"mean_surface_energy_J_per_m2": null, "ionisation_energy_eV": null, "electron_affinity_eV": null}, "structure": {"cell": {"a": 4.01, "b": 4.573, "c": 6.119}, "sites": [["Sr", "2a", 0, 0, 0], ["Ni", "2b", 0.5, 0, 0.3805], ["C", "4e", 0.5, 0.1452, 0.6871]], "relaxed_in": "r²SCAN", "starting_structure": "a calculated one from the Alexandria database", "slab": {"atoms": 32, "thickness_A": 21.6, "surface_cell": {"a": 3.82, "b": 5.54, "gamma": 78.7}}}, "ground_state": {"method": "r²SCAN", "program": "dft", "energy_above_hull_meV_per_atom": 0, "magnetic_order": "none"}, "notes_on_the_results": {"notes": ["Those differ slightly, which adds to the error of any difference between the runs, and can by itself fail a check.", "As cut, the slab seems to have an electric field inside, from a polar cut or from charge that passes between its sides, and it wasn't relaxed. Another termination of this face needn't have one. Such a field tilts a slab's levels, and makes its energy depend on its thickness. So its figures are unreliable, and none is given as a value."], "on_the_method": {"known_error": "None applies, since it gives no value."}}, "run_times": {"this_property": ["The learned potential PET-OMat, first guess at the structure, which DFT may not use (4 atoms): 10 s on 4 vCPUs (AMD EPYC).", "The learned potential PET-OMat, screening and relaxations of candidate slabs, 4 runs (at most 128 atoms): from 34 s (1 face) to 3.7 min (12 faces) on 16 vCPUs, summing to 5.8 min.", "r²SCAN single point, 10 runs: from 12 s (8 atoms, 1,890 k-points) to 3.3 min (32 atoms, 150 k-points, cell with vacuum) on 16 vCPUs, summing to 12 min.", "r²SCAN single point, 8 runs: from 10 s (4 atoms, 686 k-points) to 1.9 min (4 atoms, 3,888 k-points) on 4 vCPUs (Intel Xeon), summing to 6.0 min.", "r²SCAN relaxation in a fixed cell, 5 runs (cell with vacuum): from 15 s (32 atoms, 20 k-points, 5 steps) to 2.7 min (48 atoms, 48 k-points, 3 steps) on 16 vCPUs, summing to 4.9 min.", "r²SCAN single point with band energies (40 atoms, 49 k-points, bands at 24 k-points, cell with vacuum): 1.7 min on 16 vCPUs (Intel Xeon).", "r²SCAN single point with band energies, 2 runs (4 atoms, bands at 1 k-point): 7 s (7×7×7 k-mesh) and 8 s (384 k-points) on 4 vCPUs (Intel Xeon).", "HSE06 single point with band energies, 2 runs (4 atoms, 7×7×7 k-mesh): 13 s (bands at 5 k-points) and 13 s (bands at 7 k-points) on 16 vCPUs (AMD EPYC).", "HSE06 single point (28 atoms, 16 k-points, cell with vacuum): 71 s on 16 vCPUs (AMD EPYC).", "r²SCAN single point, 4 runs (cell with vacuum): from 67 s (24 atoms, 56 k-points) to 8.7 min (48 atoms, 108 k-points) on 16 vCPUs (Intel Xeon), summing to 14 min.", "r²SCAN single point (32 atoms, 20 k-points, cell with vacuum): 1.8 min on 4 vCPUs (Intel Xeon).", "HSE06 single point (32 atoms, 20 k-points, cell with vacuum): 14 min on 16 vCPUs (Intel Xeon).", "Together these used 15 vCPU-hours.", "These runs were for 5 cuts of its faces together."]}}